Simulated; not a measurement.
{"formula": "Y2RuCu3Ga4", "space_group": "P-4m2", "property": "orbital make-up of the electronic states", "method": {"name": "r²SCAN, with Löwdin's projections of the states", "program": "our DFT code", "known_error": "In our tests on 61 crystals, our DFT code and VASP agreed within 0.05 eV on a centre and 1 point on a share nine times in ten, but another choice of orbitals often changes a share by 10 to 60% of itself, and typically moves a centre by 0.1 eV, or by 0.3 for an early metal's d and 0.7 for a metal's p."}, "notes": ["Our DFT code projects the states on free atoms' orbitals, made orthogonal by Löwdin's method, and our own script averages over energy, so counts and shares are approximate.", "A shell's centre is the mean energy of the middle 80% of its filled states, over all its element's atoms, and its marks are the means around their 10% and 90% points. Its count includes its share of the bonds, so a formally empty shell has one too.", "Energies are from the Fermi level, and states are counted down to −12 eV, or −17 for Y 4d, Ga 4s and Ga 4p. A shell may have gaps between its marks, so its centre is a mean and needn't be a level. Weight in a distant band can pull a mark far out, and the centre too.", "Densities of states are of both spins, and are converged to about 5%, except beside narrow peaks and in dips. Those at the Fermi level are averaged over about 0.1 eV, so beside a steep edge they take in its tail.", "The rest of the states lies in shells that aren't named, such as most elements' outer s, or in no orbital, as between the atoms. Most metals' empty p shells aren't projected on, so their neighbours' counts and shares take in part of that weight.", "The d shell of Y is wide enough to take in part of the neighbours' states, so its weight in the filled states and at the Fermi level can be too high."], "structure": {"cell": {"a": 4.045, "c": 10.33}, "sites": [["Y", "2g", 0, 0.5, 0.2536], ["Ru", "1a", 0, 0, 0], ["Cu", "1b", 0.5, 0.5, 0], ["Cu", "2g", 0, 0.5, 0.6342], ["Ga", "1c", 0.5, 0.5, 0.5], ["Ga", "1d", 0, 0, 0.5], ["Ga", "2g", 0, 0.5, 0.8654]], "relaxed_in": "r²SCAN", "starting_structure": "a calculated one from the Alexandria database"}, "values": {"filled_shells": {"Y 4d": {"electrons_per_atom": 2.0, "centre_eV": -2.48, "lower_mark_eV": -6.8, "upper_mark_eV": -0.3}, "Ru 4d": {"electrons_per_atom": 7.5, "centre_eV": -2.02, "lower_mark_eV": -4.3, "upper_mark_eV": -0.6}, "Cu 3d": {"electrons_per_atom": 9.7, "centre_eV": -3.54, "lower_mark_eV": -4.3, "upper_mark_eV": -2.6}, "Ga 4s": {"electrons_per_atom": 1.2, "centre_eV": -6.78, "lower_mark_eV": -9.2, "upper_mark_eV": -2.2}, "Ga 4p": {"electrons_per_atom": 2.5, "centre_eV": -2.92, "lower_mark_eV": -6.6, "upper_mark_eV": -0.6}}, "states_at_the_fermi_level_per_eV_per_atom": 0.38, "mean_states_per_eV_per_atom_in_ranges_from_the_fermi_level": {"−1.5 to 0 eV": 0.56, "−0.3 to 0 eV": 0.44, "0 to 0.3 eV": 0.39, "0 to 1.5 eV": 0.42}, "shares_at_the_fermi_level_percent": {"Y 4d": 33, "Ga 4p": 32, "Ru 4d": 18, "Cu 3d": 6, "Ga 4s": 3, "the rest": 7}, "states_at_the_fermi_level_per_eV_per_atom_of_its_element": {"Y 4d": 0.63, "Ru 4d": 0.68, "Cu 3d": 0.079, "Ga 4s": 0.03, "Ga 4p": 0.31}}, "ground_state": {"method": "r²SCAN", "program": "our DFT code", "energy_above_hull_meV_per_atom": 15, "magnetic_order": "none"}, "notes_on_the_results": {"notes": ["Within 1.5 eV of the Fermi level the density of states, per eV and atom and averaged over about 0.1 eV, is highest (0.79) at −0.90 eV. Within 1.5 eV of the Fermi level it is lowest (0.29) at +1.45 eV."]}, "run_times": {"this_property": ["Our DFT code, r²SCAN single point with density of states (10 atoms, 324 k-points, 1,792-point k-mesh for the density of states): 30 s on 16 vCPUs (AMD EPYC)."]}}